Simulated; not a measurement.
{"formula": "Ba2Mg5Ag5", "space_group": "Pmmm", "property": "magnetic moments under pressure", "method": {"name": "r²SCAN, from cells of slightly less and more volume with the shape and atoms relaxed, at 0 K", "program": "dft", "known_error": "In our tests of r²SCAN on three strongly magnetic metals, the net moment's fall with pressure was within 12% of the measured one in two of them, but three times too small in YFe₂, and in 29 crystals whose d ln m/d ln V was 1 or more, another meta-GGA found no magnetic order in half, and typically differed by a factor of two in the rest."}, "caution": "The crystal's structure or ground state is in some doubt; see the notes after the results.", "structure": {"cell": {"a": 4.591, "b": 6.166, "c": 10.558}, "sites": [["Ba", "1a", 0, 0, 0], ["Ba", "1g", 0, 0.5, 0.5], ["Mg", "1d", 0.5, 0, 0.5], ["Mg", "4v", 0.5, 0.2526, 0.2418], ["Ag", "1f", 0.5, 0.5, 0], ["Ag", "2q", 0, 0, 0.3307], ["Ag", "2r", 0, 0.5, 0.1639]], "relaxed_in": "r²SCAN", "starting_structure": "a calculated one from the Alexandria database"}, "values": {"log_moment_slope_with_log_volume": -2.2, "hydrostatic_bulk_modulus_GPa": 42.0}, "ground_state": {"method": "r²SCAN", "program": "dft", "energy_above_hull_meV_per_atom": 32, "magnetic_order": "ferromagnetic", "kind_of_order_is_decided_in_this_method": false}, "notes_on_the_results": {"notes": ["With 2% less and more volume (steps of 0.02 in ln V), and the shape and atoms relaxed, in the same magnetic order, the pressure changes by +0.88 and −0.80 GPa, which is a bulk modulus of 42.0 GPa. Each 1% of volume changes a by 0.24%, b by 0.40% and c by 0.36%.", "The integral of the spin density's size, which is 0.12 μB per atom, changes by +3.41% when squeezed and by −5.38% when stretched, so d ln m/d ln V is −2.20. The net moment changes by +0.035 and −0.051 μB per formula unit.", "The remaining notes are on the crystal's structure and ground state.", "The magnetic order is undecided, since no order with opposed spins was tried. DFT often gives a metal weak moments that the real one lacks, so this one's may not be real."]}, "run_times": {"this_property": ["r²SCAN relaxation in a fixed cell, 8 runs (12 atoms, 288 k-points, spin-polarised): from 57 s to 2.5 min (both of those: 3 steps) on 16 vCPUs, summing to 12 min."]}}